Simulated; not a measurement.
{"formula": "W2MoTe2Se2S2", "space_group": "P3m1", "property": "electric field gradients and quadrupole couplings", "method": {"name": "r²SCAN+rVV10", "program": "dft", "known_error": "In our tests on 74 crystals, 83 quadrupole couplings of various elements lay typically 10% from the measured ones, and within 25% four times in five, though small ones can be far off."}, "notes": ["The gradients are for atoms at rest. Vzz is the tensor's principal value of largest size. A coupling is the size of eQVzz/h, for the isotope's tabulated quadrupole moment Q (Stone, IAEA, INDC(NDS)-0833, 2021). A site's number counts its element's sites in the structure's order.", "Spin–orbit coupling is left out, which can move the gradients at and beside W and Te. In our tests it moved some heavy elements' by next to nothing, and Bi's in Bi₂Se₃ by over half.", "We haven't compared a gradient at W1 and W2 with measurement, so the known error doesn't cover it."], "caution": "The crystal's structure or ground state is in some doubt; see the notes after the results.", "structure": {"cell": {"a": 3.325, "c": 20.586}, "sites": [["W", "1a", 0, 0, 0], ["W", "1b", "1/3", "2/3", 0.326], ["Mo", "1a", 0, 0, 0.6335], ["Te", "1b", "1/3", "2/3", 0.0918], ["Te", "1b", "1/3", "2/3", 0.9083], ["Se", "1b", "1/3", "2/3", 0.5533], ["Se", "1b", "1/3", "2/3", 0.7136], ["S", "1a", 0, 0, 0.2524], ["S", "1a", 0, 0, 0.3995]], "relaxed_in": "r²SCAN+rVV10", "starting_structure": "a calculated one from the Alexandria database"}, "values": {"sites": {"W1": {"Vzz_1e21_V_per_m2": -8.93, "asymmetry": 0.0}, "W2": {"Vzz_1e21_V_per_m2": -20.2, "asymmetry": 0.0}, "Mo": {"Vzz_1e21_V_per_m2": -7.35, "asymmetry": 0.0, "isotope": "95Mo", "quadrupole_coupling_size_MHz": 3.91, "highest_NQR_line_MHz": 1.17}, "Te1": {"Vzz_1e21_V_per_m2": -14.1, "asymmetry": 0.0}, "Te2": {"Vzz_1e21_V_per_m2": -14.4, "asymmetry": 0.0}, "Se1": {"Vzz_1e21_V_per_m2": -10.9, "asymmetry": 0.0}, "Se2": {"Vzz_1e21_V_per_m2": -11.0, "asymmetry": 0.0}, "S1": {"Vzz_1e21_V_per_m2": -5.92, "asymmetry": 0.0, "Vzz_axis": "along c", "isotope": "33S", "quadrupole_coupling_size_MHz": 9.94, "highest_NQR_line_MHz": 4.97}, "S2": {"Vzz_1e21_V_per_m2": -6.07, "asymmetry": 0.0, "Vzz_axis": "along c", "isotope": "33S", "quadrupole_coupling_size_MHz": 10.2, "highest_NQR_line_MHz": 5.09}}}, "ground_state": {"method": "r²SCAN+rVV10", "program": "dft", "energy_above_hull_meV_per_atom": 98, "magnetic_order": "none"}, "notes_on_the_results": {"notes": ["By Löwdin's projections, S1's p orbital along the axis of Vzz holds 1.57 electrons, and the two across it 1.41 each on average; S2's p orbital along the axis of Vzz holds 1.56 electrons, and the two across it 1.41 each on average. These counts move charge from anions to cations, so they compare only between sites with like neighbours, and to about 0.03 electron. In our tests an imbalance of under 0.2 electron followed the gradient poorly.", "The remaining notes are on the crystal's structure and ground state.", "Another structure of this formula, one from the Materials Project in space group P3m1 too but with its atoms arranged differently, lies 10 meV per atom below the crystal.", "In r²SCAN+rVV10, a gap as narrow as this crystal's is often half the real one, or less.", "Spin–orbit coupling takes the ground state's density of states at the Fermi level from 0.00 to 0.04 per eV per atom."]}, "run_times": {"this_property": ["r²SCAN+rVV10 single point with electric field gradients, 2 runs (9 atoms): 27 s (1,444 k-points) and 40 s (2,352 k-points) on 16 vCPUs (Intel Xeon).", "r²SCAN+rVV10 single point (9 atoms, 450 k-points): 90 s on 4 vCPUs (Intel Xeon).", "Together these used 24 vCPU-minutes."]}}